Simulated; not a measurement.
{"material": "amorphous Nb₇₈Ga₁₅Si₇ oxide", "nominal_atomic_percent": {"Ga": 4.52, "Nb": 23.53, "O": 69.83, "Si": 2.11}, "how_its_cells_were_made": "The learned potential PET-MAD-S 1.6 cooled 6 melts of about 100 atoms (starting temperature 3500 to 3800 K) at 76 to 83 K/ps, with its pressure corrected to DFT's, to 45% of their starting temperature, and then to 300 K in a few ps. VASP, in r²SCAN+rVV10 without spin, then relaxed each glass's atoms and volume at 0 K. Springs kept the hot anions from pairing. So fast a quench leaves more disorder than a real glass has, and the composition may really crystallise or unmix.", "cell": "Number 5 of 6. One cell's values scatter about the glass's.", "atoms_in_the_cell": {"Ga": 5, "Nb": 23, "O": 69, "Si": 2}, "structure": {"method": "A learned potential's quench, last relaxed in r²SCAN+rVV10 by our DFT code.", "cubic_cell_side_angstrom": 11.277, "positions_angstrom": {"Ga": [[7.08, 7.03, 1.12], [0.39, 7.19, 6.84], [5.44, 0.37, 6.15], [7.87, 2.18, 9.52], [7.15, 1.39, 1.37]], "Nb": [[6.12, 3.14, 4.21], [2.57, 1.94, 5.3], [2.43, 0.26, 8.72], [7.43, 6.54, 6.46], [10.51, 7.66, 1.03], [5.79, 7.81, 9.37], [4.5, 10.82, 0.21], [3.82, 9.74, 4.13], [10.11, 2.92, 0.23], [5.55, 3.13, 7.25], [1.71, 5.08, 0.35], [10.68, 0.97, 6.62], [8.05, 10.21, 7.77], [3.73, 7.94, 1.31], [1.84, 1.61, 1.62], [10.8, 10.66, 10.08], [7.41, 9.94, 3.04], [10.01, 4.28, 7.86], [2.32, 3.48, 8.61], [9.04, 4.98, 3.21], [1.26, 5.12, 4.14], [10.1, 7.93, 4.4], [4.76, 6.3, 3.93]], "O": [[1.05, 11.1, 1.57], [3.42, 0.96, 0.73], [8.01, 2.33, 0.08], [3.85, 8.72, 5.75], [1.83, 8.56, 1.48], [9.39, 4.08, 1.54], [8.14, 0.23, 2.41], [4.25, 8.37, 8.38], [0.68, 3.76, 7.86], [6.55, 10.34, 6.69], [2.02, 7.57, 7.41], [4.23, 2.76, 5.11], [8.47, 5.04, 7.14], [6.11, 6.95, 5.06], [11.26, 2.18, 1.49], [7.04, 9.11, 9.19], [10.79, 4.42, 3.95], [10.26, 6.72, 2.73], [10.56, 9.42, 0.21], [3.12, 6.43, 0.44], [6.5, 1.84, 5.65], [5.78, 10.12, 3.94], [7.67, 5.97, 2.47], [6.27, 6.73, 10.79], [0.14, 4.03, 10.87], [10.99, 9.03, 2.84], [0.37, 6.52, 0.15], [5.27, 4.62, 3.31], [6.65, 3.26, 8.71], [9.9, 2.7, 6.73], [10.19, 1.04, 10.64], [8.91, 7.2, 0.41], [4.0, 11.07, 9.65], [3.91, 3.98, 7.71], [8.15, 8.12, 6.92], [1.68, 3.57, 5.21], [4.92, 1.37, 7.59], [7.9, 0.55, 8.69], [2.58, 10.18, 7.41], [3.2, 5.71, 4.7], [5.26, 6.96, 2.02], [2.27, 1.99, 9.73], [2.37, 1.66, 3.34], [2.46, 4.84, 9.87], [1.43, 10.51, 9.99], [3.85, 0.14, 5.17], [0.56, 6.65, 4.99], [6.28, 6.6, 7.99], [10.72, 8.56, 6.01], [3.6, 7.9, 3.36], [6.17, 4.39, 5.94], [9.75, 9.79, 8.85], [2.4, 1.69, 7.21], [1.6, 5.41, 2.37], [4.07, 9.96, 1.96], [8.97, 6.44, 4.88], [1.99, 10.02, 3.76], [0.67, 0.91, 5.33], [7.15, 8.86, 1.64], [0.24, 0.5, 8.22], [10.77, 6.01, 7.86], [7.96, 3.71, 4.05], [9.3, 11.0, 6.43], [2.29, 3.38, 0.97], [9.37, 3.39, 9.44], [8.62, 9.1, 4.17], [6.17, 0.19, 0.35], [6.11, 2.09, 2.68], [4.59, 8.81, 11.06]], "Si": [[3.16, 8.66, 7.24], [1.14, 9.72, 2.39]]}}, "density": {"method": "The volume that VASP's r²SCAN+rVV10 gave after the learned potential's quench.", "known_error": "It was 4% from the measured density (root mean square) in 45 oxide glasses and dense films.", "g_per_cm3": 4.22}, "thermal_conductivity": {"method": "Calculated by the harmonic theory of Allen and Feldman, in r²SCAN+rVV10 without spin, by our plane-wave PAW DFT code. That relaxed the cell's atoms again at its volume, to 0.003 eV/Å, and found its force constants by perturbation theory, at 500 eV and Γ. They were interpolated to 4×4×4 wavevectors, with the long-ranged forces of the Born charges. A mode's diffusivity sums its couplings to the others by the heat flux, and we gave that sum's delta function a Gaussian's standard deviation of 1.1 meV, which is four spacings of the lower half of the modes. The modes have Bose–Einstein statistics, and the structure is frozen at every temperature. Anharmonicity, the long free paths of sound waves, any electrons' heat and a film's interfaces are left out.", "known_error": "It usually reads low, and it failed its check on films. For about 55 bulk oxide glasses at room temperature, it gave a median 0.8 of the measured value, and 0.65 to 1.1 for eight in ten. About a quarter of those were measured as diffusivities, which we multiplied by our own heat capacities. For 19 oxide and nitride films the median was 0.8 too, but that range was 0.5 to 1.6, and it predicted the changes between one laboratory's films no better than assuming none. In–Zn and In–Ga–Zn oxides read 0.45 to 0.75, and no oxide of Hf or Zr could be checked. Other temperatures are nearly unchecked, and the cold values can be much lower still, as Si₃N₄'s was at 100 K.", "at_300_k_w_per_m_k": 0.737, "along_x_y_and_z_at_300_k_w_per_m_k": [0.765, 0.736, 0.708], "by_temperature_w_per_m_k": {"100 K": 0.394, "150 K": 0.527, "200 K": 0.619, "250 K": 0.687, "300 K": 0.737, "400 K": 0.803, "500 K": 0.843, "600 K": 0.868}}, "dielectric_response": {"method": "Perturbation theory in r²SCAN+rVV10 by our DFT code, on a shifted 2×2×2 mesh, with the ions' part from the harmonic modes at Γ. One soft mode can dominate that part in a cell.", "known_error": "These weren't themselves checked against measurements. In 356 oxide cells both constants were a median 2% above those of a method in VASP, whose static constant erred by about 25% against measured oxides. That one was 1.6 to 1.8 times too high for five of nine films with much La or Zr, and only 0.4 to 0.6 of the four highest measured constants, those of Nb₂O₅, SrTa₂O₆, LaLuO₃ and a bismuth borate.", "electronic_dielectric_constant": 4.19, "static_dielectric_constant": 19.4, "mean_born_charges_e": {"Ga": 3.42, "Nb": 6.16, "O": -2.42, "Si": 4.23}}, "run_times": ["r²SCAN+rVV10 relaxation, perturbation theory with a field and Allen–Feldman sums in our DFT code (99 atoms): 620 s on 16 vCPUs (AMD EPYC)."]}